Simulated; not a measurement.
{"formula": "BaSeS2", "space_group": "C2/c", "property": "relaxed structure and formation energy", "method": {"name": "r²SCAN+rVV10", "program": "dft"}, "notes": ["The hull is built from a list of measured and predicted phases of these elements, in the same method. Most of those were relaxed by a learned potential and then loosely by DFT, which in a few left the potential's cell as it was.", "The formation energy is relative to bcc Ba, trigonal Se and orthorhombic S₈."], "caution": "Some of these results are doubtful; see the notes after them.", "structure": {"cell": {"a": 6.628, "b": 9.557, "c": 7.097, "beta": 80.9}, "sites": [["Ba", "4e", 0, 0.1974, 0.25], ["Se", "4e", 0, 0.7988, 0.25], ["S", "8f", 0.2366, 0.0676, 0.5749]], "relaxed_in": "r²SCAN+rVV10", "before_relaxation": {"source": "a calculated one from the Alexandria database", "space_group": "C2/c", "cell": {"a": 8.127, "b": 9.657, "c": 7.076, "beta": 100.36}, "sites": [["Ba", "4e", 0, 0.1791, 0.25], ["Se", "4e", 0, 0.7644, 0.25], ["S", "8f", 0.1973, 0.0966, 0.6672]]}}, "values": {"formation_energy_eV_per_atom": -1.221, "energy_above_hull_meV_per_atom": 90, "cohesive_energy_eV_per_atom": 3.99, "band_gap_eV": 0.89, "gap_is_direct": false, "least_direct_gap_eV": 1.21, "density_g_per_cm3": 4.2, "volume_Å3_per_atom": 27.74, "magnetic_order": "none", "dimensions_of_bonding": 3, "is_polar": false, "nearest_neighbours_Å": {"Se–S": 2.24, "Ba–S": 3.13}, "neighbours": {"Ba": "6 S (2 at 3.13, 2 at 3.21 and 2 at 3.23 Å) and 4 Se (2 at 3.45 and 2 at 3.55 Å) [1 more Se at 3.81 Å]", "Se": "2 S at 2.24 Å (110° apart) and 4 Ba (2 at 3.45 and 2 at 3.55 Å)", "S": "1 Se at 2.24 Å and 3 Ba (1 at 3.13, 1 at 3.21 and 1 at 3.23 Å)"}, "lowest_mixture_of_other_formulas": [{"formula": "BaS3", "space_group": "P-42_1m", "share_of_atoms": 0.667, "formation_energy_eV_per_atom": -1.321, "structure_is_from": "the Materials Project"}, {"formula": "BaSe3", "space_group": "P-42_1m", "share_of_atoms": 0.333, "formation_energy_eV_per_atom": -1.266, "structure_is_from": "the Materials Project"}], "energy_above_that_mixture_meV_per_atom": 82}, "notes_on_the_results": {"notes": ["DFT reaches this structure both by itself and after a learned potential has taken the relaxation's first steps. No distortion of lower symmetry was looked for, except any that an order of spins or orbitals brings, so the crystal may be unstable against one.", "The crystal's relaxation moved far from the starting structure.", "Through its 6 S, Ba shares edges with 4 Ba, and corners with 4 Ba (Ba–S–Ba 133°). That count leaves out Se.", "The crystal lies 90 meV per atom above another structure of this formula, one from OQMD in space group P-42_1m. That structure has a formation energy of −1.312 eV per atom and 25.4 Å³ per atom, and is listed with 8 atoms in its primitive cell. On its own mesh of k-points, that structure's gap is 1.6 eV in r²SCAN+rVV10.", "No moments survive from a start with parallel spins.", "The band gap is indirect, from Γ to the zone-boundary point k = (0, 1, 0). The least direct gap lies at a point near k = (0, 0.91, 0). Here k is in the reciprocal axes of the conventional cell.", "At its size, the gap in r²SCAN+rVV10 is typically 20 to 40% too narrow, by our tests, and can be under half the real one."], "on_the_method": {"known_error": "On compounds with a large volume per atom in our tests, it missed measured formation enthalpies by 0.06 eV per atom and volumes by 1.7% on average. Its competing phases and elements may have used any of our builds. Put on one zero, their energies agreed within 0.13 meV per atom in nine of ten, but about one magnetic run in fifty ended in another state."}}, "run_times": {"relaxation_and_ground_state": ["The learned potential PET-MAD, first guess at the structure, which DFT may not use (8 atoms): 14 s on 4 vCPUs (AMD EPYC).", "r²SCAN+rVV10 single point, 3 runs (8 atoms): from 13 s (36 k-points, spin-polarised) to 16 s (192 k-points) on 4 vCPUs (AMD EPYC), summing to 44 s.", "r²SCAN+rVV10 relaxation, 2 runs (8 atoms): 4 s (84 k-points, 2 steps) and 11 s (45 k-points, 10 steps) on 16 vCPUs (AMD EPYC).", "r²SCAN+rVV10 relaxation, 3 runs (8 atoms): from 10 s (48 k-points, 2 steps) to 21 s (36 k-points, 11 steps) on 4 vCPUs (AMD EPYC), summing to 41 s.", "r²SCAN+rVV10 single point with band energies (8 atoms, 120 k-points, bands at 150 k-points): 15 s on 16 vCPUs (AMD EPYC).", "r²SCAN+rVV10 single point with band energies, 2 runs (8 atoms, 120 k-points): 12 s (bands at 15 k-points) and 13 s (bands at 10 k-points) on 4 vCPUs (AMD EPYC).", "Together these used 16 vCPU-minutes."]}}